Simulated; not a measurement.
{"formula": "C11H9N3", "space_group": "P-1", "property": "relaxed structure and formation energy", "method": {"name": "r²SCAN+rVV10", "program": "dft", "known_error": "On molecular and organic crystals with hydrogen in our tests, none with a Hubbard U, it put 14 formation energies 0.1 eV per atom below their measured enthalpies, and made volumes 5% too small, on average. Its competing phases and elements may have used any of our builds. Put on one zero, their energies agreed within 0.13 meV per atom in nine of ten, but about one magnetic run in fifty ended in another state."}, "notes": ["The hull is built from a list of measured and predicted phases of these elements, in the same method. Most of those were relaxed by a learned potential and then loosely by DFT, which in a few left the potential's cell as it was.", "The formation energy leaves out zero-point energy, which matters with so much hydrogen.", "The cohesive energy is relative to free atoms, and not to free molecules.", "An organic compound can lie far above the hull and still keep, since its bonds change only over high barriers.", "The groups are judged by their atoms' distances, and leave out bonds to metals.", "A label such as C1 counts that element's sites, in the structure's order.", "The formation energy is relative to graphite, H₂ molecules and N₂ molecules.", "Our list of phases has no other structure of this formula, so none was compared.", "In a crystal of molecules, the gap in r²SCAN+rVV10 was typically 35 to 45% narrower than by G₀W₀ in our tests."], "values": {"formation_energy_eV_per_atom": 0.091, "energy_above_hull_meV_per_atom": 281, "cohesive_energy_eV_per_atom": 5.14, "band_gap_eV": 2.75, "gap_is_direct": false, "least_direct_gap_eV": 2.79, "density_g_per_cm3": 1.4, "volume_Å3_per_atom": 9.46, "magnetic_order": "none", "covalent_groups_of_non_metals_per_formula_unit": {"C11H9N3": 1}, "dimensions_of_bonding": 0, "is_polar": false, "nearest_neighbours_Å": {"C–H": 1.08, "C–N": 1.16, "C–C": 1.37}, "neighbours": {"C1": "1 N at 1.33 Å and 2 C at 1.42 and 1.43 Å", "C2 and C11": "2 H at 1.09 Å (109° apart), 1 N at 1.47 Å and 1 C at 1.55 Å (N–C–C 88°)", "C3, C4 and C9": "1 H at 1.08 Å and 2 C at 1.37 to 1.42 Å (C–C–C 120 to 121°)", "C5 and C6": "3 C at 1.39 to 1.43 Å", "C7 and C10": "1 N at 1.16 Å and 1 C at 1.41 to 1.42 Å (N–C–C 177 to 179°)", "C8": "2 H at 1.09 Å (110° apart) and 2 C at 1.55 Å (C–C–C 88°)", "H1, H2, H3, H4, H5, H6, H7, H8 and H9": "1 C at 1.08 to 1.09 Å", "N1": "3 C (1 at 1.33 and 2 at 1.47 Å)", "N2 and N3": "1 C at 1.16 Å"}, "lowest_mixture_of_other_formulas": [{"formula": "NH3", "space_group": "P2_13", "share_of_atoms": 0.522, "formation_energy_eV_per_atom": -0.365, "structure_is_from": "the Materials Project"}, {"formula": "C", "share_of_atoms": 0.478}], "energy_above_that_mixture_meV_per_atom": 281}, "measured": ["Measured at 150 K: a = 7.947 Å, b = 8.130 Å, c = 8.153 Å, α = 85.90°, β = 76.26° and γ = 64.85° (Galievsky et al., The journal of physical chemistry. A, 2011; COD 1501751). The relaxed volume is 6.0% smaller. In the measured cell, the relaxed fractional coordinates put every atom but H within 0.10 Å of its measured place, and every H within 0.21 Å. A measured place of H is often rough, above all where it was found with X-rays, which hardly see H and put it too near the atom that it is bonded to.", "Measured: volume 10.06 Å³/atom (150 K, diffraction)."], "structure": {"cell": {"a": 7.853, "b": 8.035, "c": 7.862, "alpha": 83.84, "beta": 76.76, "gamma": 64.35}, "sites": [["C", "2i", 0.0264, 0.2164, 0.4452], ["C", "2i", 0.0513, 0.0783, 0.1534], ["C", "2i", 0.0493, 0.3477, 0.6986], ["C", "2i", 0.1357, 0.2527, 0.5451], ["C", "2i", 0.1515, 0.5907, 0.2363], ["C", "2i", 0.1765, 0.7203, 0.4883], ["C", "2i", 0.2395, 0.4977, 0.0752], ["C", "2i", 0.2625, 0.0012, 0.0509], ["C", "2i", 0.2622, 0.6259, 0.3307], ["C", "2i", 0.297, 0.7565, 0.574], ["C", "2i", 0.3199, 0.0475, 0.2092], ["H", "2i", 0.0091, 0.0229, 0.8076], ["H", "2i", 0.0521, 0.8012, 0.9039], ["H", "2i", 0.1357, 0.376, 0.7712], ["H", "2i", 0.2895, 0.2066, 0.4962], ["H", "2i", 0.2847, 0.0803, 0.9335], ["H", "2i", 0.3267, 0.8553, 0.0193], ["H", "2i", 0.382, 0.1477, 0.1864], ["H", "2i", 0.4155, 0.5816, 0.2808], ["H", "2i", 0.4092, 0.9283, 0.2796], ["N", "2i", 0.1154, 0.1256, 0.2952], ["N", "2i", 0.3105, 0.4232, 0.9417], ["N", "2i", 0.4012, 0.7858, 0.6368]], "relaxed_in": "r²SCAN+rVV10", "before_relaxation": {"source": "a measured one from the Crystallography Open Database", "space_group": "P-1", "cell": {"a": 7.947, "b": 8.13, "c": 8.153, "alpha": 85.9, "beta": 76.26, "gamma": 64.85}, "sites": [["C", "2i", 0.0248, 0.2186, 0.4471], ["C", "2i", 0.0489, 0.0822, 0.1606], ["C", "2i", 0.0502, 0.346, 0.6957], ["C", "2i", 0.1334, 0.2547, 0.5428], ["C", "2i", 0.1476, 0.5935, 0.2369], ["C", "2i", 0.1745, 0.7193, 0.4839], ["C", "2i", 0.235, 0.5012, 0.0747], ["C", "2i", 0.2583, 0.0052, 0.0578], ["C", "2i", 0.2579, 0.6268, 0.3269], ["C", "2i", 0.297, 0.7536, 0.5669], ["C", "2i", 0.3142, 0.0537, 0.2091], ["H", "2i", 0.0023, 0.0105, 0.8098], ["H", "2i", 0.0394, 0.8115, 0.89], ["H", "2i", 0.1263, 0.3689, 0.757], ["H", "2i", 0.2671, 0.2144, 0.4996], ["H", "2i", 0.2794, 0.0737, 0.9555], ["H", "2i", 0.3146, 0.8732, 0.031], ["H", "2i", 0.3681, 0.1448, 0.1848], ["H", "2i", 0.3912, 0.5864, 0.2817], ["H", "2i", 0.3967, 0.9467, 0.2634], ["N", "2i", 0.1121, 0.1297, 0.2973], ["N", "2i", 0.3046, 0.4279, 0.9439], ["N", "2i", 0.4003, 0.7808, 0.6273]]}}, "notes_on_the_results": {"notes": ["DFT reaches this structure both by itself and after a learned potential has taken the relaxation's first steps. No distortion of lower symmetry was looked for, except any that an order of spins or orbitals brings, so the crystal may be unstable against one.", "Its volume ends 6% smaller than in the measured structure from which it began. The calculation leaves out thermal and zero-point expansion.", "The strongest bonds, judged by their lengths, form separate C₁₁H₉N₃ groups, and the shortest contact between those is H–N at 2.29 Å. Between atoms other than H it is C–C at 3.24 Å.", "No moments survive from a start with parallel spins.", "The band gap is indirect, from the zone-boundary point k = (0.5, 0, 0.5) to a point near k = (0.12, −0.24, 0.13). The least direct gap lies at a point near k = (0.08, −0.28, 0.18). Here k is in the reciprocal axes of the conventional cell."]}, "run_times": {"relaxation_and_ground_state": ["The learned potential PET-MAD, first guess at the structure, which DFT may not use (46 atoms): 30 s on 4 vCPUs (AMD EPYC).", "r²SCAN+rVV10 single point, 2 runs (46 atoms, 3×3×3 k-mesh, spin-polarised): 10 to 12 s each on 16 vCPUs (AMD EPYC).", "r²SCAN+rVV10 relaxation, 5 runs (46 atoms): from 7 s (3×3×3 k-mesh, 2 steps) to 36 s (120 k-points, 2 steps) on 16 vCPUs, summing to 1.8 min.", "r²SCAN+rVV10 single point with band energies, 3 runs (46 atoms, 3×3×3 k-mesh): from 10 s (bands at 30 k-points) to 18 s (bands at 121 k-points) on 16 vCPUs (AMD EPYC), summing to 42 s.", "Together these used 47 vCPU-minutes."]}}